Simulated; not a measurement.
{"material": "amorphous AlN on monolayer WSe₂", "family": "amorphous insulators on monolayer channels", "design": {"channel": "WSe2", "host": "Al", "guest": null, "share": 0.4, "nitrogen": 1}, "what": "one periodic stack of amorphous AlN and monolayer WSe₂, with two interfaces", "formula": "Al85W12H8N87OSe24", "method": "A stack is periodic, with one perfect trigonal prismatic sheet of 12 formula units between the two faces of a film of the insulator. The film was melted and quenched alone by the learned potential PET-MAD, with every mass set to 25 u, and four hydrogens on each face, which extra anions balance (two H₂O in an oxide). Restraints kept it within 21 Å, the anions apart, and each hydrogen on an anion near its face. That potential, with D3's dispersion, laid the sheet on the film and set the stack's height. Then r²SCAN+rVV10 relaxed its atoms for up to about eight steps at Γ, and r²SCAN at one other k-point lined up the sheet and the film's middle by the potentials at their atoms. The insulator's edges are medians over 6 cells of the glass alone, which PET-MAD quenched and r²SCAN relaxed. They are from PBE0 with 1/ε∞ of exact exchange, in one snapshot of PET-MAD's zero-point and 300 K vibrations. The sheet is cut from the 2H crystal, as r²SCAN+rVV10 relaxes that. Its edges are the free sheet's in HSE06, each moved as spin–orbit coupling moves r²SCAN's. The code is our DFT code, but for the crystal, the spin–orbit shifts and the glass's ε∞, which are VASP's.", "check_against_measurements": {"summary": "This method failed its check, against 20 barriers for holes by photoemission on MoS₂ and WS₂ of one or more layers. A change of insulator was 1.31 eV off (root mean square), where 0.5 was allowed and predicting no change gives 1.28. The values were 1.0 eV off, and the worst, one each of TiO₂ and ZnO, 2.5 eV. Three changes of channel on silica were 0.95 eV off, against 0.57. Six conduction edges by internal photoemission were from 0.4 eV too low to 1.4 eV too high. These figures are from before hydrogen was tethered to the anions in the melt. The channel's gap, which the barrier for electrons subtracts, is unchecked, as are the density, the permittivity and the bonds.", "properties": {}}, "caveats": ["The barriers rest on the dipoles of the film's faces, which the potential and the assumed amount of hydrogen set, and the standard errors leave that out. The potential feels no long-range field, and nothing keeps a film unpolarised. So a stack's barriers are for the film's middle, between faces whose own can differ by 2 eV. An insulator that is grown on a sheet may meet it quite differently, and its screening of the sheet's gap isn't included.", "A stack has a gap if r²SCAN gives it over 0.3 eV at its one k-point. The others are averaged in, and the mean is unsound if they are the majority.", "By our own rule, a cell is partly crystallised if its cations' strongest Bragg peak is over half a perfect crystal's. Glassy ones have 0.15 to 0.4 of it, and some lie between.", "The hybrid's gaps of these glasses can miss those of real films by about 2 eV either way. Silica's is 9.9 eV against a measured 8.9 (Afanas'ev and Stesmans, 2000).", "The quick quench leaves defects in some films, such as molecules of water, or silicon with under four anions."], "this_stack": {"electron_barrier_ev": 0.888, "hole_barrier_ev": 0.988, "r2scan_gap_at_one_k_point_ev": 0.706}, "mean_of_all_stacks": {"electron_barrier_ev": 0.89, "hole_barrier_ev": 0.985, "percent_with_a_gap": 100.0}, "partly_crystallised": false, "strongest_bragg_peak_of_the_cations": 0.233, "closest_pair_across_without_hydrogen": {"atoms": "Se–Al", "angstrom": 2.56}, "hydrogens_on_no_anion": 0, "oxygens_with_two_or_more_hydrogens": 0, "quench_ps": 14.4, "structure_from_learned_potential": {"lattice_angstrom": [[11.424, 0.0, 0.0], [-5.712, 9.894, 0.0], [0.0, 0.0, 26.998]], "sites_fractional": [["W", 0.142, 0.6753, 0.0634], ["Se", 0.8084, 0.3413, 0.0016], ["Se", 0.8093, 0.3416, 0.1259], ["W", 0.3109, 0.009, 0.0631], ["Se", 0.975, 0.673, 0.0016], ["Se", 0.9756, 0.675, 0.1251], ["W", 0.1385, 0.1714, 0.0627], ["Se", 0.8084, 0.8401, 0.0011], ["Se", 0.8091, 0.8408, 0.1245], ["W", 0.3089, 0.5118, 0.0629], ["Se", 0.9742, 0.1749, 0.0012], ["Se", 0.9731, 0.174, 0.124], ["W", 0.4767, 0.8412, 0.0631], ["Se", 0.1418, 0.5092, 0.0021], ["Se", 0.1421, 0.5088, 0.1245], ["W", 0.4784, 0.3406, 0.0645], ["Se", 0.1437, 0.0059, 0.0018], ["Se", 0.1418, 0.0074, 0.1242], ["W", 0.6417, 0.6736, 0.0632], ["Se", 0.3107, 0.3412, 0.004], ["Se", 0.3046, 0.3415, 0.1226], ["W", 0.808, 0.0068, 0.0628], ["Se", 0.4763, 0.6748, 0.0009], ["Se", 0.4758, 0.6748, 0.1251], ["W", 0.6435, 0.1746, 0.0639], ["Se", 0.31, 0.8415, 0.0015], ["Se", 0.3103, 0.8427, 0.1242], ["W", 0.8084, 0.5073, 0.0638], ["Se", 0.478, 0.1754, 0.0019], ["Se", 0.4762, 0.1733, 0.1256], ["W", 0.975, 0.8402, 0.0628], ["Se", 0.6418, 0.5063, 0.0019], ["Se", 0.6425, 0.5083, 0.1259], ["W", 0.9746, 0.3419, 0.0632], ["Se", 0.6423, 0.0084, 0.0013], ["Se", 0.6429, 0.0071, 0.125], ["Al", 0.7122, 0.776, 0.7263], ["N", 0.0508, 0.4265, 0.4242], ["N", 0.229, 0.7387, 0.6196], ["Al", 0.2534, 0.3054, 0.2168], ["N", 0.5321, 0.626, 0.3849], ["Al", 0.0255, 0.6348, 0.8405], ["Al", 0.9302, 0.3882, 0.2975], ["Al", 0.7163, 0.1776, 0.4853], ["Al", 0.4266, 0.4491, 0.3994], ["Al", 0.2859, 0.6232, 0.6494], ["Al", 0.1417, 0.6176, 0.2842], ["N", 0.2784, 0.6696, 0.7138], ["Al", 0.6487, 0.1859, 0.5942], ["Al", 0.1695, 0.5288, 0.7586], ["N", 0.7235, 0.4317, 0.7301], ["Al", 0.1517, 0.0886, 0.4597], ["Al", 0.3297, 0.0753, 0.5405], ["N", 0.3459, 0.0383, 0.8368], ["N", 0.6337, 0.2377, 0.8293], ["N", 0.0772, 0.3051, 0.5321], ["N", 0.4027, 0.2931, 0.2213], ["N", 0.7507, 0.3009, 0.295], ["Al", 0.0217, 0.9537, 0.551], ["N", 0.6175, 0.9763, 0.8414], ["Al", 0.047, 0.5926, 0.6261], ["Al", 0.2242, 0.2501, 0.9098], ["N", 0.1678, 0.9037, 0.7445], ["Al", 0.9631, 0.0737, 0.8378], ["N", 0.5198, 0.4035, 0.8122], ["Al", 0.5423, 0.364, 0.5846], ["Al", 0.417, 0.8935, 0.4739], ["N", 0.2672, 0.4859, 0.8042], ["N", 0.8795, 0.7979, 0.7534], ["N", 0.0158, 0.2901, 0.3243], ["N", 0.491, 0.1832, 0.5764], ["N", 0.2937, 0.4394, 0.2604], ["N", 0.5743, 0.4474, 0.3189], ["N", 0.9972, 0.939, 0.4861], ["Al", 0.6175, 0.7958, 0.4087], ["Al", 0.6167, 0.6245, 0.3258], ["N", 0.1716, 0.9827, 0.5832], ["N", 0.3195, 0.8995, 0.5306], ["Al", 0.911, 0.8826, 0.3593], ["N", 0.562, 0.7259, 0.7682], ["N", 0.518, 0.7947, 0.4713], ["Al", 0.324, 0.8928, 0.2618], ["N", 0.0148, 0.9557, 0.6734], ["Al", 0.2053, 0.4065, 0.3211], ["Al", 0.2913, 0.5435, 0.8689], ["N", 0.3193, 0.4536, 0.4568], ["Al", 0.6526, 0.8599, 0.5173], ["Al", 0.6811, 0.8757, 0.3046], ["N", 0.9961, 0.7892, 0.3936], ["N", 0.9682, 0.0611, 0.5817], ["N", 0.0872, 0.1452, 0.2342], ["Al", 0.4078, 0.3474, 0.2919], ["Al", 0.2128, 0.0252, 0.8797], ["Al", 0.3944, 0.1389, 0.2358], ["Al", 0.8951, 0.7686, 0.8221], ["Al", 0.1191, 0.4651, 0.5611], ["Al", 0.3948, 0.3644, 0.492], ["Al", 0.2238, 0.8832, 0.8054], ["Al", 0.6207, 0.8203, 0.8338], ["Al", 0.9728, 0.2485, 0.3905], ["N", 0.2137, 0.2597, 0.635], ["N", 0.7761, 0.0449, 0.2769], ["N", 0.1968, 0.3876, 0.9043], ["N", 0.07, 0.6144, 0.7749], ["Al", 0.9004, 0.0103, 0.6467], ["Al", 0.0802, 0.3142, 0.6634], ["Al", 0.0427, 0.3598, 0.8753], ["N", 0.8459, 0.5816, 0.822], ["N", 0.8063, 0.8788, 0.4166], ["N", 0.7654, 0.3702, 0.482], ["N", 0.0547, 0.1745, 0.4332], ["N", 0.7612, 0.1555, 0.752], ["N", 0.7263, 0.6724, 0.6704], ["Al", 0.1564, 0.22, 0.5675], ["Al", 0.883, 0.7831, 0.4501], ["N", 0.7802, 0.4677, 0.3899], ["Al", 0.6691, 0.2429, 0.7301], ["N", 0.7329, 0.488, 0.5867], ["Al", 0.6819, 0.6013, 0.5421], ["N", 0.7616, 0.6301, 0.4822], ["N", 0.2603, 0.1886, 0.5146], ["Al", 0.9133, 0.6224, 0.3639], ["N", 0.0996, 0.548, 0.8769], ["Al", 0.6897, 0.4642, 0.4493], ["Al", 0.1813, 0.0694, 0.6439], ["Al", 0.6775, 0.1316, 0.2729], ["Al", 0.1477, 0.5811, 0.386], ["Al", 0.4836, 0.1851, 0.6599], ["N", 0.5171, 0.3672, 0.6532], ["N", 0.7767, 0.7833, 0.3183], ["N", 0.8007, 0.1944, 0.4156], ["N", 0.0917, 0.3622, 0.73], ["N", 0.8155, 0.8732, 0.8462], ["Al", 0.2724, 0.9102, 0.61], ["Al", 0.4938, 0.0203, 0.8215], ["Al", 0.2146, 0.1523, 0.3595], ["Al", 0.9607, 0.1268, 0.2888], ["N", 0.3982, 0.9041, 0.7687], ["N", 0.2942, 0.3366, 0.3552], ["N", 0.0321, 0.481, 0.2454], ["Al", 0.6613, 0.3554, 0.3376], ["N", 0.3199, 0.0293, 0.6613], ["Al", 0.1329, 0.3482, 0.4646], ["Al", 0.0431, 0.9684, 0.7426], ["Al", 0.1909, 0.8727, 0.3913], ["Al", 0.434, 0.7745, 0.748], ["Al", 0.8978, 0.1608, 0.5493], ["Al", 0.8393, 0.4384, 0.5435], ["N", 0.7774, 0.036, 0.5037], ["N", 0.4894, 0.0568, 0.2612], ["Al", 0.6259, 0.0786, 0.393], ["Al", 0.8627, 0.3828, 0.4257], ["Al", 0.7309, 0.0763, 0.6867], ["N", 0.9812, 0.6479, 0.6818], ["N", 0.485, 0.1864, 0.7325], ["N", 0.2946, 0.6063, 0.5367], ["Al", 0.7014, 0.4994, 0.6607], ["Al", 0.1482, 0.7335, 0.72], ["N", 0.5483, 0.7122, 0.2749], ["N", 0.0793, 0.8236, 0.8506], ["N", 0.2587, 0.0603, 0.4127], ["N", 0.6351, 0.7379, 0.5654], ["Al", 0.3835, 0.7901, 0.3616], ["N", 0.2778, 0.7512, 0.4228], ["N", 0.7085, 0.8986, 0.673], ["N", 0.0249, 0.5632, 0.5557], ["N", 0.0231, 0.572, 0.3363], ["Al", 0.1481, 0.0421, 0.2716], ["N", 0.0555, 0.1224, 0.7749], ["N", 0.1184, 0.4694, 0.6304], ["Al", 0.4173, 0.0728, 0.3262], ["Al", 0.4558, 0.5342, 0.7972], ["Al", 0.3581, 0.6282, 0.4701], ["N", 0.0767, 0.078, 0.8895], ["N", 0.9154, 0.1611, 0.6734], ["Al", 0.2157, 0.7168, 0.5488], ["Al", 0.9423, 0.1995, 0.7445], ["N", 0.64, 0.1621, 0.6607], ["N", 0.2903, 0.7262, 0.2424], ["N", 0.3477, 0.2028, 0.9018], ["Al", 0.6247, 0.7343, 0.6353], ["Al", 0.8946, 0.5709, 0.7504], ["Al", 0.9146, 0.768, 0.6838], ["Al", 0.2074, 0.3226, 0.7646], ["Al", 0.3683, 0.6219, 0.2697], ["N", 0.9205, 0.2123, 0.8432], ["Al", 0.5009, 0.3501, 0.7435], ["N", 0.489, 0.4638, 0.5463], ["Al", 0.3501, 0.0118, 0.7281], ["N", 0.5343, 0.072, 0.4572], ["O", 0.228, 0.9655, 0.2342], ["Al", 0.7446, 0.152, 0.824], ["N", 0.2975, 0.884, 0.333], ["Al", 0.8927, 0.0238, 0.4573], ["N", 0.5485, 0.1797, 0.3676], ["Al", 0.4588, 0.1746, 0.4256], ["Al", 0.441, 0.5917, 0.5671], ["N", 0.4837, 0.6482, 0.8637], ["N", 0.3165, 0.147, 0.304], ["Al", 0.4596, 0.2307, 0.8492], ["Al", 0.3797, 0.4102, 0.6633], ["N", 0.7946, 0.2434, 0.5567], ["Al", 0.6901, 0.4205, 0.8142], ["N", 0.4307, 0.5927, 0.6365], ["N", 0.0442, 0.0371, 0.3272], ["N", 0.5739, 0.9022, 0.364], ["N", 0.4986, 0.352, 0.4416], ["N", 0.2725, 0.6058, 0.3321], ["N", 0.3731, 0.399, 0.7322], ["H", 0.0314, 0.0955, 0.2038], ["H", 0.2607, 0.705, 0.2064], ["H", 0.0534, 0.4487, 0.2138], ["H", 0.5927, 0.7066, 0.2428], ["H", 0.1004, 0.5684, 0.9139], ["H", 0.0123, 0.0206, 0.917], ["H", 0.8151, 0.8716, 0.8843], ["H", 0.5225, 0.6288, 0.8948]]}, "structure_after_r2scan": {"lattice_angstrom": [[11.424, 0.0, 0.0], [-5.712, 9.894, 0.0], [0.0, 0.0, 26.998]], "sites_fractional": [["W", 0.0558, 0.5983, 0.0629], ["Se", 0.7244, 0.2657, 0.0018], ["Se", 0.726, 0.2674, 0.1253], ["W", 0.2259, 0.9358, 0.0641], ["Se", 0.8907, 0.5998, 0.0008], ["Se", 0.8915, 0.599, 0.1258], ["W", 0.0525, 0.0948, 0.0643], ["Se", 0.7249, 0.766, 0.0019], ["Se", 0.7246, 0.7655, 0.1252], ["W", 0.225, 0.4388, 0.0626], ["Se", 0.8903, 0.0981, 0.0011], ["Se", 0.8886, 0.0988, 0.1261], ["W", 0.3936, 0.7676, 0.0634], ["Se", 0.0564, 0.4321, 0.0009], ["Se", 0.0574, 0.4335, 0.1246], ["W", 0.3993, 0.2686, 0.0643], ["Se", 0.0583, 0.9322, 0.0021], ["Se", 0.0571, 0.9312, 0.1263], ["W", 0.5578, 0.5973, 0.0634], ["Se", 0.2254, 0.2649, 0.0057], ["Se", 0.2262, 0.2704, 0.1227], ["W", 0.724, 0.9335, 0.0636], ["Se", 0.3929, 0.6016, 0.0011], ["Se", 0.3925, 0.601, 0.1255], ["W", 0.5583, 0.098, 0.0639], ["Se", 0.2257, 0.7683, 0.0019], ["Se", 0.2235, 0.766, 0.1241], ["W", 0.7246, 0.4349, 0.0632], ["Se", 0.3939, 0.1004, 0.0019], ["Se", 0.3941, 0.1007, 0.1262], ["W", 0.8923, 0.7654, 0.0636], ["Se", 0.5587, 0.4327, 0.0004], ["Se", 0.5609, 0.4343, 0.1269], ["W", 0.8921, 0.2653, 0.0632], ["Se", 0.5586, 0.9334, 0.0011], ["Se", 0.5581, 0.9323, 0.1262], ["Al", 0.7308, 0.795, 0.7261], ["N", 0.0634, 0.4386, 0.4243], ["N", 0.2483, 0.7549, 0.6191], ["Al", 0.2563, 0.3086, 0.2171], ["N", 0.5496, 0.6377, 0.3847], ["Al", 0.0456, 0.6536, 0.8395], ["Al", 0.944, 0.3991, 0.2977], ["Al", 0.732, 0.1911, 0.4847], ["Al", 0.4401, 0.4623, 0.4001], ["Al", 0.3041, 0.6397, 0.6494], ["Al", 0.1564, 0.6296, 0.2851], ["N", 0.2972, 0.6877, 0.7138], ["Al", 0.6682, 0.2041, 0.5939], ["Al", 0.1896, 0.5449, 0.7579], ["N", 0.742, 0.4465, 0.7299], ["Al", 0.1675, 0.1039, 0.4595], ["Al", 0.3478, 0.091, 0.5401], ["N", 0.3681, 0.0598, 0.8371], ["N", 0.6547, 0.2571, 0.8302], ["N", 0.0938, 0.3202, 0.5324], ["N", 0.4074, 0.2985, 0.2173], ["N", 0.7648, 0.3118, 0.295], ["Al", 0.0409, 0.9698, 0.5506], ["N", 0.638, 0.996, 0.8415], ["Al", 0.0665, 0.61, 0.6263], ["Al", 0.2416, 0.2678, 0.9109], ["N", 0.187, 0.9206, 0.745], ["Al", 0.9816, 0.0924, 0.8387], ["N", 0.5404, 0.4218, 0.8116], ["Al", 0.5595, 0.3793, 0.5847], ["Al", 0.4339, 0.9077, 0.4739], ["N", 0.2895, 0.5051, 0.8036], ["N", 0.8976, 0.821, 0.7531], ["N", 0.0289, 0.3013, 0.3247], ["N", 0.5087, 0.1989, 0.5773], ["N", 0.3057, 0.4458, 0.2609], ["N", 0.5897, 0.4594, 0.3145], ["N", 0.0136, 0.9534, 0.4859], ["Al", 0.6314, 0.808, 0.4081], ["Al", 0.6318, 0.6348, 0.3249], ["N", 0.1898, 0.9971, 0.5828], ["N", 0.3386, 0.9152, 0.531], ["Al", 0.9238, 0.8935, 0.3597], ["N", 0.5812, 0.7438, 0.7683], ["N", 0.5343, 0.8088, 0.471], ["Al", 0.336, 0.9036, 0.2628], ["N", 0.0342, 0.972, 0.6732], ["Al", 0.218, 0.4171, 0.3221], ["Al", 0.313, 0.5618, 0.8683], ["N", 0.3342, 0.4678, 0.4571], ["Al", 0.6709, 0.8732, 0.5161], ["Al", 0.6941, 0.8858, 0.304], ["N", 0.01, 0.8014, 0.3938], ["N", 0.9868, 0.0768, 0.5813], ["N", 0.0921, 0.1507, 0.2351], ["Al", 0.4198, 0.3619, 0.2906], ["Al", 0.2326, 0.0461, 0.8781], ["Al", 0.4, 0.1464, 0.2355], ["Al", 0.9145, 0.7876, 0.8209], ["Al", 0.1364, 0.4805, 0.5613], ["Al", 0.4106, 0.3788, 0.4922], ["Al", 0.2471, 0.9044, 0.8058], ["Al", 0.6409, 0.8393, 0.8342], ["Al", 0.9859, 0.2609, 0.3911], ["N", 0.2327, 0.276, 0.6347], ["N", 0.787, 0.0556, 0.2769], ["N", 0.2193, 0.4086, 0.905], ["N", 0.087, 0.6255, 0.7744], ["Al", 0.9199, 0.0261, 0.6463], ["Al", 0.1003, 0.3307, 0.6626], ["Al", 0.0633, 0.3804, 0.8772], ["N", 0.8664, 0.6013, 0.8199], ["N", 0.8198, 0.891, 0.4173], ["N", 0.7801, 0.3836, 0.4817], ["N", 0.0689, 0.1885, 0.4339], ["N", 0.783, 0.1744, 0.7521], ["N", 0.7449, 0.6893, 0.6706], ["Al", 0.1743, 0.2356, 0.5673], ["Al", 0.8986, 0.7964, 0.4504], ["N", 0.7927, 0.4809, 0.3893], ["Al", 0.688, 0.2583, 0.7292], ["N", 0.75, 0.5034, 0.5869], ["Al", 0.6976, 0.6153, 0.5422], ["N", 0.7775, 0.6436, 0.4826], ["N", 0.2768, 0.203, 0.5146], ["Al", 0.9257, 0.6353, 0.3635], ["N", 0.1209, 0.569, 0.8768], ["Al", 0.7042, 0.478, 0.4491], ["Al", 0.2, 0.0841, 0.6433], ["Al", 0.6879, 0.1422, 0.2735], ["Al", 0.1608, 0.5932, 0.3863], ["Al", 0.5016, 0.2005, 0.6592], ["N", 0.5353, 0.3827, 0.6536], ["N", 0.7924, 0.7943, 0.3174], ["N", 0.8138, 0.2077, 0.4153], ["N", 0.113, 0.3785, 0.7293], ["N", 0.8354, 0.8913, 0.8465], ["Al", 0.2924, 0.9263, 0.609], ["Al", 0.5156, 0.0417, 0.8211], ["Al", 0.2292, 0.1655, 0.3589], ["Al", 0.9711, 0.1362, 0.29], ["N", 0.4169, 0.9213, 0.7696], ["N", 0.3093, 0.3495, 0.3557], ["N", 0.0476, 0.4934, 0.2457], ["Al", 0.6748, 0.3685, 0.3363], ["N", 0.3387, 0.0439, 0.6611], ["Al", 0.1476, 0.3622, 0.4648], ["Al", 0.0625, 0.9867, 0.7427], ["Al", 0.204, 0.8866, 0.3911], ["Al", 0.4522, 0.791, 0.7487], ["Al", 0.9146, 0.1751, 0.5492], ["Al", 0.8573, 0.455, 0.5428], ["N", 0.7934, 0.0504, 0.5037], ["N", 0.4997, 0.0691, 0.2606], ["Al", 0.6396, 0.092, 0.3924], ["Al", 0.8753, 0.3955, 0.4249], ["Al", 0.7515, 0.0939, 0.6861], ["N", 0.0005, 0.6651, 0.6824], ["N", 0.504, 0.2012, 0.7324], ["N", 0.3122, 0.6212, 0.5368], ["Al", 0.719, 0.5158, 0.6604], ["Al", 0.1669, 0.7504, 0.721], ["N", 0.5616, 0.721, 0.2745], ["N", 0.1003, 0.8437, 0.8495], ["N", 0.2732, 0.0744, 0.4121], ["N", 0.6521, 0.7527, 0.5651], ["Al", 0.3974, 0.8027, 0.3616], ["N", 0.2929, 0.7619, 0.4232], ["N", 0.7272, 0.9157, 0.6727], ["N", 0.0433, 0.5802, 0.5557], ["N", 0.037, 0.5858, 0.3364], ["Al", 0.1556, 0.0491, 0.272], ["N", 0.0739, 0.1407, 0.7753], ["N", 0.1363, 0.4864, 0.6306], ["Al", 0.4297, 0.0873, 0.3254], ["Al", 0.476, 0.5515, 0.7959], ["Al", 0.3738, 0.6428, 0.4698], ["N", 0.097, 0.0963, 0.8898], ["N", 0.9353, 0.1779, 0.6729], ["Al", 0.2339, 0.7319, 0.5486], ["Al", 0.963, 0.216, 0.7431], ["N", 0.6599, 0.1793, 0.6604], ["N", 0.3061, 0.738, 0.2436], ["N", 0.3675, 0.2239, 0.9017], ["Al", 0.6424, 0.7503, 0.6352], ["Al", 0.915, 0.5814, 0.7494], ["Al", 0.9328, 0.7848, 0.6848], ["Al", 0.2273, 0.3396, 0.7648], ["Al", 0.3811, 0.6304, 0.27], ["N", 0.9399, 0.2312, 0.8463], ["Al", 0.5199, 0.3652, 0.7431], ["N", 0.5053, 0.4782, 0.5467], ["Al", 0.3688, 0.027, 0.7275], ["N", 0.5487, 0.0862, 0.4568], ["O", 0.2346, 0.9712, 0.2356], ["Al", 0.7661, 0.1722, 0.8248], ["N", 0.3116, 0.898, 0.3338], ["Al", 0.9086, 0.0368, 0.4576], ["N", 0.5614, 0.1925, 0.3667], ["Al", 0.4729, 0.1885, 0.4249], ["Al", 0.4582, 0.6073, 0.5669], ["N", 0.5046, 0.6682, 0.8641], ["N", 0.328, 0.1609, 0.3019], ["Al", 0.4821, 0.2516, 0.8498], ["Al", 0.3983, 0.4262, 0.663], ["N", 0.8124, 0.2589, 0.5562], ["Al", 0.7105, 0.4388, 0.8129], ["N", 0.4489, 0.6087, 0.6365], ["N", 0.0573, 0.049, 0.3284], ["N", 0.5876, 0.9145, 0.3634], ["N", 0.513, 0.3657, 0.4415], ["N", 0.285, 0.616, 0.3323], ["N", 0.3929, 0.4152, 0.7321], ["H", 0.0347, 0.1017, 0.2049], ["H", 0.275, 0.7181, 0.2077], ["H", 0.0764, 0.4576, 0.2171], ["H", 0.6064, 0.7156, 0.2425], ["H", 0.1251, 0.5929, 0.9136], ["H", 0.0332, 0.0372, 0.9172], ["H", 0.8346, 0.8882, 0.8846], ["H", 0.5426, 0.6486, 0.8953]]}, "definitions": "The barrier for holes is the channel's valence edge less the insulator's, and that for electrons is the insulator's conduction edge less the channel's. By our own rule, the glass's valence edge passes over one filled level for every 20 anions, which in oxides usually puts it 0.2 to 0.7 eV under the highest, and with nitrogen can put it further. Its conduction edge passes over up to as many empty levels that are spread over fewer than ten atoms.", "run_times": ["r²SCAN and HSE06 on the channel in our DFT code, 2 runs (3 to 12 atoms): 24 to 45 s each on 16 vCPUs (AMD EPYC, Intel Xeon).", "melt, quench and vibrations of the glass with PET-MAD, 6 runs (142 atoms): 3,089 to 3,964 s each on 4 vCPUs (AMD EPYC).", "r²SCAN relaxation of the glass in our DFT code, 6 runs (142 atoms): 77 to 174 s each on 16 vCPUs (AMD EPYC, Intel Xeon).", "levels of the glass in our DFT code, once with HSE06 and twice with dielectric-dependent PBE0, 6 runs (142 atoms): 147 to 551 s each on 16 vCPUs (AMD EPYC, Intel Xeon).", "melt and quench of the film with PET-MAD, 16 runs (181 atoms): 1,094 to 1,761 s each on 4 vCPUs (Intel Xeon).", "relaxation of the sheet on the film with PET-MAD and D3, 16 runs (217 atoms): 174 to 1,073 s each on 4 vCPUs (AMD EPYC, Intel Xeon).", "r²SCAN+rVV10 relaxation of the stack in our DFT code, 16 runs (217 atoms): 68 to 181 s each on 16 vCPUs (AMD EPYC, Intel Xeon)."]}